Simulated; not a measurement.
{"formula": "Zn8Ga", "space_group": "I4/mmm", "property": "electric field gradients and quadrupole couplings", "method": {"name": "r²SCAN", "program": "dft", "known_error": "In our tests on 74 crystals, 83 quadrupole couplings of various elements lay typically 10% from the measured ones, and within 25% four times in five, though small ones can be far off."}, "notes": ["The gradients are for atoms at rest. Vzz is the tensor's principal value of largest size. A coupling is the size of eQVzz/h, for the isotope's tabulated quadrupole moment Q (Stone, IAEA, INDC(NDS)-0833, 2021). A site's number counts its element's sites in the structure's order."], "caution": "Some of these results are doubtful; see the notes after them.", "structure": {"cell": {"a": 8.253, "c": 3.877}, "sites": [["Zn", "8h", 0.3309, 0.3309, 0], ["Zn", "8i", 0.3355, 0, 0], ["Ga", "2a", 0, 0, 0]], "relaxed_in": "r²SCAN", "starting_structure": "a calculated one from the Alexandria database"}, "values": {"sites": {"Zn1": {"Vzz_1e21_V_per_m2": -0.17, "asymmetry": 0.95, "isotope": "67Zn", "quadrupole_coupling_size_MHz": 0.51, "highest_NQR_line_MHz": 0.136}, "Zn2": {"Vzz_1e21_V_per_m2": -0.21, "asymmetry": 0.53, "isotope": "67Zn", "quadrupole_coupling_size_MHz": 0.616, "highest_NQR_line_MHz": 0.176}, "Ga": {"Vzz_1e21_V_per_m2": -0.67, "asymmetry": 0.0, "Vzz_axis": "along c", "isotope": "69Ga", "quadrupole_coupling_size_MHz": 2.79, "highest_NQR_line_MHz": 1.39}}}, "ground_state": {"method": "r²SCAN", "program": "dft", "energy_above_hull_meV_per_atom": 44, "magnetic_order": "none"}, "notes_on_the_results": {"notes": ["By Löwdin's projections, Ga's p orbital along the axis of Vzz holds 1.12 electrons, and the two across it 1.14 each on average. These counts move charge from anions to cations, so they compare only between sites with like neighbours, and to about 0.03 electron. In our tests an imbalance of under 0.2 electron followed the gradient poorly.", "At Zn1 and Zn2, a coarser mesh of k-points may change the gradient by up to a quarter, or by 0.04 × 10²¹ V/m² where it is small.", "Where the asymmetry is near 1, Vzz's sign and axis say little."]}, "run_times": {"this_property": ["r²SCAN single point with electric field gradients (9 atoms, 3,000 k-points): 18 s on 16 vCPUs (AMD EPYC).", "r²SCAN single point with electric field gradients (9 atoms, 1,536 k-points): 23 s on 4 vCPUs (AMD EPYC).", "r²SCAN single point (9 atoms, 648 k-points): 19 s on 4 vCPUs (AMD EPYC).", "Together these used 7.6 vCPU-minutes."]}}